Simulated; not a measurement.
{"material": "amorphous C₅₈H₄₂ at 2.043 g/cm³", "family": "covalent amorphous films", "design": {"base": "C", "second": "H", "second_percent": 42, "third": null, "third_percent": 0, "fourth": null, "fourth_percent": 0, "packing": 83}, "nominal_atomic_percent": {"C": 58.0, "H": 42.0}, "method": "Learned potentials (NEPs) cooled 6 melts of about 143 atoms (starting temperature 4000 K) at 8.8 to 35 K/ps, at the design's density. Of several coolings of each, the amorphous one of lowest energy was annealed by the learned potential PET-MAD. The amorphous ones were 5 from NEP89. r²SCAN+rVV10 then relaxed each glass's atoms at 0 K. Springs hindered gas molecules from forming while it was hot, and where there is Si they also hinder any O from bonding to C or H. The density is an input. So fast a quench leaves far more dangling bonds than a real film has, and the composition may really crystallise or unmix. VASP then calculated the cells in r²SCAN+rVV10 at one k-point, without spin. A cell counts as relaxed if no force is over 0.15 eV/Å. A learned potential proposes how the ions follow a strain or a field, and directions in which it slides are pinned. That can leave one cell's modulus a fifth too high. The moduli are Voigt's averages, an upper bound. Neighbours are counted within 0.4 Å of the sum of their covalent radii but not across four-membered rings, and their means are over the atoms other than hydrogen. The mean bond length averages each kind of bond's median, and leaves out bonds to hydrogen. The formation energy is from the elements' crystals and molecules, whose runs had their own cutoff and k-meshes, with no correction. The electrons' responses are plain r²SCAN's. The spectrum is of independent electrons on a finer mesh, with the empty bands raised by HSE06's shift. The index is at 633 nm, from ε∞ in a finite field, with that spectrum's dispersion. A defect's absorption can pull a cell's index below √ε∞.", "check_against_measurements": {"summary": "Against measurements on deposited films, at their measured densities, this method's mean error, and its root-mean-square error in a change, were: Young's modulus 15% high and 31% (9 cases, and 4 with no value); index 31% high and 76% (10 cases, and 7 with no value); dielectric constant κ 4% low and 23% (13 cases, and 1 with no value). Over amorphous materials of all sorts, they were 1% high and 2% for 50 bond lengths, and 1% high and 13% for 53 coordination numbers. The index did no better than predicting no change. No formation energy or thermal conductivity was compared.", "properties": {"Young's modulus": {"bar": "missed, with an error in a change of 31%, against a bar of 22% and 143% for predicting no change", "least_change_taken_as_resolved": "37%"}, "dielectric constant κ": {"bar": "missed, with an error in a change of 23%, against a bar of 15% and 40% for predicting no change", "least_change_taken_as_resolved": "27%"}, "mean bond length": {"bar": "missed, with an error in a change of 2.7% among films, against a bar of 2% and 22% for predicting no change", "least_change_taken_as_resolved": "4%"}, "mean coordination number": {"bar": "missed, with an error in a change of 13% (15% among films), against a bar of 10% and 69% for predicting no change", "least_change_taken_as_resolved": "17%"}}, "failed": {"refractive index": "an error in a change of 76%, against a bar of 3.5% and 18% for predicting no change"}}, "caution": "Some of these results are doubtful; see the notes after them.", "density_g_per_cm3": {"mean": 2.043, "standard_error": 0.0, "cells": 5}, "youngs_modulus_gpa": {"mean": 192.36, "standard_error": 9.323, "cells": 5}, "mean_coordination": {"mean": 3.504, "standard_error": 0.024, "cells": 5}, "mean_bond_length_angstrom": {"mean": 1.486, "standard_error": 0.007, "cells": 5}, "formation_energy_ev_per_atom": {"mean": 0.184, "standard_error": 0.003, "cells": 5}, "pressure_gpa": {"mean": 11.391, "standard_error": 1.488, "cells": 5}, "reuss_lower_bound_on_youngs_modulus_gpa": 175.594, "neighbours": {"C": {"C": {"number": 2.781, "median_distance_angstrom": 1.486}, "H": {"number": 0.723, "median_distance_angstrom": 1.085}}, "H": {"C": {"number": 1.0, "median_distance_angstrom": 1.085}}}, "notes_on_the_results": {"remarks": ["1 of the 6 melts ended with crystallites or stacked layers, and is left out.", "Cell 1 gave no response to a field. Its gap in r²SCAN is under 0.25 eV, which is too narrow for a finite field.", "Cell 2 gave no response to a field. Its ε∞ was very uneven or far too large, as a level in the gap can make it, and is left out.", "Cell 3 gave no response to a field. Its gap in r²SCAN is under 0.25 eV, which is too narrow for a finite field.", "Cell 4 gave no response to a field. Its ε∞ was very uneven or far too large, as a level in the gap can make it, and is left out.", "HSE06's highest filled and lowest empty levels at Γ, which may be a defect's, lie 0.30, 0.43, 0.23, 0.34 eV apart in the cells. It puts the six levels on each side of the gap 0.62 eV further apart, on average, than r²SCAN does."]}, "run_times": ["melt and quenches on learned NEPs in LAMMPS, and an anneal on PET-MAD-S 1.6, 6 runs (142 to 143 atoms): 7,192 to 7,964 s each on 4 vCPUs (AMD EPYC, Intel Xeon).", "r²SCAN+rVV10 relaxation in VASP, 5 runs (143 atoms): 437 to 771 s each on 16 vCPUs (AMD EPYC, Intel Xeon).", "r²SCAN response to a field in VASP, with no result, 2 runs: 51 to 62 s each on 16 vCPUs (AMD EPYC).", "r²SCAN+rVV10 elastic constants in VASP, 5 runs (143 atoms): 839 to 1,818 s each on 16 vCPUs (AMD EPYC).", "HSE06 levels in VASP, 4 runs (143 atoms): 103 to 662 s each on 16 vCPUs (AMD EPYC, Intel Xeon).", "r²SCAN optical spectrum in VASP, 4 runs (143 atoms): 347 to 457 s each on 16 vCPUs (AMD EPYC).", "r²SCAN response to a field in VASP, 2 runs (143 atoms): 1,945 to 2,105 s each on 16 vCPUs (AMD EPYC).", "r²SCAN+rVV10 force constants in VASP, 2 runs (143 atoms): 652 to 724 s each on 16 vCPUs (AMD EPYC, Intel Xeon)."]}